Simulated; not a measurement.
{"formula": "K2AgFeF6", "space_group": "Fm-3m", "property": "Bader charges", "method": {"name": "r²SCAN+U (U = 2.5 eV on Fe), with Bader's analysis of the density", "program": "our DFT code", "known_error": "In our tests on over 100 crystals, our DFT code's and VASP's mean charges of an element differed by 0.01 e in the median, and by about 0.3 e at most, in perchlorates, where our DFT code's match a calculation with all the electrons."}, "notes": ["A Bader charge is not an oxidation state: in a salt it's usually smaller, and in an alloy it also counts how the atoms share the space.", "Our own script averages the atoms' charges, and gives any maximum of the density on a bond between two like atoms of a non-metal or metalloid to those atoms.", "The remaining notes are on the crystal's structure and ground state.", "In our tests on five chlorides and bromides, the gap in r²SCAN with a U was up to 1.5 eV too narrow. We have tested no fluoride, whose gap may be several eV too narrow.", "r²SCAN+U can choose the wrong magnetic order, or give one to a crystal that really has none."], "caution": "The crystal's structure or ground state is in some doubt; see the notes after the results.", "structure": {"cell": {"a": 8.577}, "sites": [["K", "8c", 0.25, 0.25, 0.25], ["Ag", "4a", 0, 0, 0], ["Fe", "4b", 0.5, 0.5, 0.5], ["F", "24e", 0.2745, 0, 0]], "relaxed_in": "r²SCAN+U (U = 2.5 eV on Fe)", "starting_structure": "a calculated one from the Materials Project"}, "values": {"mean_charges_e": {"K": 0.91, "Ag": 0.81, "Fe": 2.1, "F": -0.79}, "mean_basin_volumes_Å3": {"K": 20.5, "Ag": 17.9, "Fe": 7.1, "F": 15.3}}, "ground_state": {"method": "r²SCAN+U", "program": "our DFT code", "energy_above_hull_meV_per_atom": 19, "magnetic_order": "antiferromagnetic"}, "notes_on_the_results": {"notes": ["The remaining notes are on the crystal's structure and ground state.", "Another structure of this formula, one from OQMD in space group R-3, lies 12 meV per atom below the crystal."]}, "run_times": {"this_property": ["Our DFT code, r²SCAN+U single point with Bader charges (20 atoms, 108 k-points, spin-polarised): 32 s on 4 vCPUs (AMD EPYC)."]}}